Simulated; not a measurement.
{"formula": "Ba2BiO4", "space_group": "I4/mmm", "property": "phonon-limited electrical resistivity", "method": {"name": "An attempt at harmonic phonons and their coupling to the electrons by linear response in PBEsol, with spin–orbit coupling", "program": "dft", "known_error": "In our tests on 16 heavy metals it gave 0.6 to 1.3 times the measured resistivities, and typically 0.85 times."}, "notes": ["The second relaxation has no spin–orbit coupling.", "It's in PBEsol since we don't run r²SCAN's linear response with spin–orbit coupling."], "caution": "The crystal's structure or ground state is in some doubt; see the notes after the results.", "values": {"resistivity_300K_microohm_cm": null}, "structure": {"cell": {"a": 4.36, "c": 13.517}, "sites": [["Ba", "4e", 0, 0, 0.353], ["Bi", "2a", 0, 0, 0], ["O", "4c", 0, 0.5, 0], ["O", "4e", 0, 0, 0.1662]], "relaxed_in": "r²SCAN", "starting_structure": "a calculated one from the Open Quantum Materials Database"}, "ground_state": {"method": "r²SCAN", "program": "dft", "energy_above_hull_meV_per_atom": 8, "magnetic_order": "none"}, "notes_on_the_results": {"notes": ["No value is given. In PBEsol it has an imaginary harmonic phonon, of 5.2i meV at q = (0.33, 0.33, 0) in the reciprocal axes of the cell that is given. The crystal may distort, or be held by its atoms' own motion, or the functional may be wrong. In that phonon, O has 87% of the atoms' mean square displacement and Ba 13%. That displacement is 79% in the plane of a and b and 21% along c. Of the mean square motion between O and its nearest neighbours (Bi), nearly all is across the bonds. For the linear response, the crystal was first relaxed again in PBEsol, where its volume is 1.7% smaller.", "The remaining notes are on the crystal's structure and ground state.", "The crystal lies 8 meV per atom above another structure of this formula, one built by analogy with a form of Sr₂IrO₄, in space group P1.", "By the formula's charges, its Bi has a partly filled s shell, so in the real crystal those ions may split into two valences and open a gap. In our tests BaBiO₃, SrBiO₃ and BiO₂ were metals with one Bi site, but had gaps in lower forms with two."]}, "run_times": {"this_property": ["PBEsol single point, 2 runs (7 atoms): 6 s (64 k-points) and 16 s (800 k-points) on 4 vCPUs (Intel Xeon).", "PBEsol relaxation (7 atoms, 288 k-points, 6 steps): 15 s on 4 vCPUs (Intel Xeon).", "PBEsol+SOC DFPT electron–phonon coupling with its ground state, Boltzmann resistivity and Eliashberg equations, stopped early after an imaginary phonon (7 atoms, 243 k-points, 9-point q-mesh): 3.0 min on 60 vCPUs (Intel Xeon).", "Together these used 3.1 vCPU-hours."]}}